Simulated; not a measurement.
{"formula": "Tl3Mn2PuSe6", "space_group": "C2/m", "property": "plasma frequency and Fermi velocity", "method": {"name": "r²SCAN+rVV10", "program": "The DFT code and BoltzTraP2 26.3.1", "known_error": "In our tests on 28 metals, its plasma frequencies missed the measured ones by 13% in the median and were mostly too high, most of all in the magnets Fe and FeSn, at 1.7 and 2.6 times the measured."}, "notes": ["BoltzTraP2 interpolated the bands from 3976 irreducible k-points. The sums over the Fermi surface are at 300 K, without spin–orbit coupling. The plasma frequency is Drude's, unscreened. All electrons are taken to have one mean free path λ, which isn't calculated. Correlations that make electrons heavier are left out.", "In reality an actinide's 5f bands are much changed by spin–orbit coupling and by correlation, which are left out, so these figures are only a rough guide wherever those bands reach the Fermi level.", "These are the figures of the magnetic order that is given, and can change much with that order.", "The remaining notes are on the crystal's structure and ground state.", "A partly filled 5f shell has several states in r²SCAN, and a calculation can end in one that is up to 0.1 eV per atom above the lowest, with another gap and another ranking of the magnetic orders.", "r²SCAN puts the filled 5f levels of plutonium too high and the empty ones too low, which can close a gap, and then makes its magnetic order unreliable.", "Without a U, r²SCAN+rVV10 can turn an insulating sulfide or selenide with moments into a metal, as r²SCAN did GaV₄S₈ in our tests, though most such metals had no gap in HSE06 either.", "r²SCAN+rVV10 can give a metal moments that are too large, or that the real one lacks, and can choose the wrong order."], "caution": "The crystal's structure or ground state is in some doubt; see the notes after the results.", "values": {"plasma_frequency_eV": 1.16, "rms_fermi_velocity_1e5_m_per_s": 2.08, "resistivity_times_mean_free_path_1e-16_ohm_m2": 82.8, "lowest_plasma_frequency_eV": 0.99, "highest_plasma_frequency_eV": 1.3, "resistivity_times_mean_free_path_along_best_axis_1e-16_ohm_m2": 71.0, "resistivity_times_mean_free_path_along_worst_axis_1e-16_ohm_m2": 110, "spin_polarisation_of_current_percent": 84}, "structure": {"cell": {"a": 6.93, "b": 11.606, "c": 7.955, "beta": 106.62}, "sites": [["Tl", "2a", 0, 0, 0], ["Tl", "4g", 0, 0.3415, 0], ["Mn", "4h", 0, 0.1695, 0.5], ["Pu", "2d", 0, 0.5, 0.5], ["Se", "4i", 0.2067, 0, 0.6879], ["Se", "8j", 0.239, 0.3236, 0.7006]], "relaxed_in": "r²SCAN+rVV10", "starting_structure": "a calculated one from the Alexandria database"}, "ground_state": {"method": "r²SCAN+rVV10", "program": "dft", "energy_above_hull_meV_per_atom": 19, "magnetic_order": "ferromagnetic"}, "notes_on_the_results": {"notes": ["The plasma frequency is 1.30 eV at 13° from c, 1.17 along b and 0.99 at 13° from the normal to the bc plane, with a root mean square of 1.16.", "The resistivity times λ is 71.0 × 10⁻¹⁶ Ω m² at 11° from c, 76.9 along b and 110 at 11° from the normal to the bc plane, with a harmonic mean of 82.8.", "The mean plasma frequency is 1.11 eV for the majority spin and 0.33 eV for the minority spin, which add in squares. In these sums the two spins have 0.29 and 0.01 states per eV and atom, with root-mean-square velocities of 2.03 and 3.39 × 10⁵ m/s. With one relaxation time, the current's spin polarisation is 84%, in favour of the majority spin.", "The remaining notes are on the crystal's structure and ground state.", "The ground state's moments on plutonium are the spins alone, without the orbital moments that spin–orbit coupling brings. The real moments on plutonium, and their order, may be quite different, or they may vanish."]}, "run_times": {"this_property": ["r²SCAN+rVV10 single point with band energies, 19 runs (12 atoms, 336 k-points, spin-polarised): from 2.5 min (bands at 497 k-points) to 9.6 min (bands at 320 k-points) on 16 vCPUs, summing to 1.9 h.", "BoltzTraP2, band interpolation and Boltzmann transport, 4 runs (12 atoms, 9 bands): from 2 s (198 irreducible k-points) to 8 s (1,430 irreducible k-points) on 4 vCPUs (AMD EPYC), summing to 17 s.", "BoltzTraP2, band interpolation and Boltzmann transport (12 atoms, 9 bands, 3,976 irreducible k-points): 37 s on 32 vCPUs (AMD EPYC).", "Together these used 31 vCPU-hours."]}}